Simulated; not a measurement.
{"molecule": "1-C6H12", "what": "How 1-hexene ionises, takes up an electron and breaks into ions, in the gas", "formula": "C6H12", "smiles": "C=CCCCC", "about": "Each species is calculated as one molecule in vacuum, in its lowest form found. Molecules are chosen to fill series, and some have never been made.", "series": ["The ions of unsaturated hydrocarbons, in the gas", "Ions by the loss of H from unsaturated hydrocarbons, in the gas", "Ions by the loss of CH3 from unsaturated hydrocarbons, in the gas"], "method": {"program": "PySCF 2.15.1, with density fitting. Our own code converges most of its orbitals, by direct minimisation, moves the atoms, and does some of its sums in a faster order.", "structures": "Relaxed in ωB97X-D3(BJ) and def2-TZVP (def2-SVP on C and H past 12 atoms), with core potentials beyond Kr, and with diffuse s and p functions for an anion. Differences of its forces gave the harmonic vibrations. Hirshfeld's charges and spins rest on spherical, spin-restricted Hartree–Fock atoms in their ground configurations, with fractional fillings.", "search": "A neutral's shapes, conformers and spins were searched with the learned potential OrbMol-v2, and then with DFT. Each ion was relaxed in its likely spins, first in def2-SVP, from the neutral's structure, from forms that the potential proposed and, with up to 8 atoms, from stretched and bent ones. It's the lowest form that any start reached, even if its bonds changed. Other isomers weren't searched for, and may lie lower.", "energies": "Differences of single points on those structures, with all electrons and scalar relativity (X2C), in x2c-TZVPPall with diffuse s, p and d functions (on H, x2c-TZVPall with a diffuse s). Each electronic state is the lowest found in ωB97X-D3(BJ), and the other methods start from it. Open shells are unrestricted, and so is a singlet where that was found to lower it. The main method is ωB97M-V, whose VV10 term is added after convergence, and B2GP-PLYP is a double hybrid. Each species has the spin that is lowest in ωB97M-V, unless all three other functionals put another lower. PBE0, and r²SCAN more so, tend to spread a hole or an extra electron too widely, which makes such ions too stable. An anion counts only if it holds its electron, in ωB97M-V and at its own structure, since the energy of one that doesn't depends on the basis.", "CCSD(T)": "On BHandHLYP's determinant of the same state, in x2c-QZVPPall with diffuse s to f functions (on H, x2c-TZVPPall with diffuse s and p). The empty orbitals are cut to the natural ones with fillings over about 10⁻⁴, and MP2 adds the rest. The valence is correlated, with the outer core of groups 1 to 12 and the filled d shell of groups 13 and 14. It isn't extrapolated to a complete basis.", "shared_terms": "Every method's value includes the same spin–orbit shift, from two-component X2C with Boettger's screening, in a split-valence basis, with 30% exact and 70% non-collinear Slater exchange, whose spin part is scaled where a transition metal's spin would otherwise change. In tests that scaling itself lowered a state by up to 0.14 eV (2% of an ionisation energy), and which states had it isn't recorded. The shift can also miss much of a degenerate level's lowering, which matters most in small radicals of heavy metals. Adiabatic values and thresholds are for 0 K, with the same unscaled zero-point energies. Vertical ones have none. An affinity is positive where the anion lies below the neutral.", "neutrals_whose_search_was_refined_in_PBE0-D3(BJ)_in_dft": ["nPr", "allyl", "C2H5", "CH3"]}, "checks_against_measurements": ["On 58 measured vertical ionisation energies of main-group molecules (all closed-shell, and mostly halides, hydrides and organics), ωB97M-V is off by a mean of 0.14 eV (1.3%), which passes the limit of 3% that was set beforehand, as do its trends. Its mean signed error is -0.7%, and its largest is 0.64 eV. Its differences between related molecules are 8% off, and 123 of the 123 that are clearly not zero have the right sign. The other methods' mean errors are PBE0-D3(BJ) 2.6% on 58, r²SCAN-D4 3.9% on 58, B2GP-PLYP-D3(BJ) 1.5% on 58, CCSD(T) 0.8% on 57.", "On 34 measured adiabatic ionisation energies of main-group molecules (mostly small hydrides, halides and alkyls, and none of Ga, In, Sn or Zn), ωB97M-V is off by a mean of 0.16 eV (1.6%), which passes the limit of 3% that was set beforehand, as do its trends. Its mean signed error is -1.5%, and its largest is 0.49 eV. Its differences between related molecules are 6% off, and 62 of the 63 that are clearly not zero have the right sign. The other methods' mean errors are PBE0-D3(BJ) 2.0% on 52, r²SCAN-D4 2.6% on 52, B2GP-PLYP-D3(BJ) 1.4% on 52, CCSD(T) 0.7% on 52. Cases that ωB97M-V was probably fitted to don't count for it.", "On 16 measured thresholds of dissociative ionisation (of halomethanes, three hydrides and three carbonyls), ωB97M-V is off by a mean of 0.25 eV (2.1%), which passes the limit of 3% that was set beforehand, as do its trends. Its mean signed error is -2.1%, and its largest is 0.86 eV. Its differences between related molecules are 8% off, and 20 of the 21 that are clearly not zero have the right sign. The other methods' mean errors are PBE0-D3(BJ) 0.8% on 16, r²SCAN-D4 2.1% on 16, B2GP-PLYP-D3(BJ) 4.0% on 16, CCSD(T) 1.0% on 14.", "Vertical affinities and the other thresholds have no check of their own."], "check_of_the_search": "120 of these molecules, of up to 25 atoms, were drawn at random and calculated again from other starts, with twice the search. Of 63 main-group ones, 59 kept their ionisation energies and adiabatic affinity within 0.05 eV (about 0.5% of an ionisation energy), and in 1 a value changed by over 0.2 eV or only one search found the ion. Of 57 with a transition metal, 54 kept their ionisation energies and adiabatic affinity within 0.05 eV (about 0.5% of an ionisation energy), and in none a value changed by over 0.2 eV or only one search found the ion.", "check_in_a_second_code": "Psi4 1.11 repeated ωB97M-V's single points for 56 small molecules drawn at random, from its own first guess and with no search for the electronic state. Of 99 adiabatic ionisation energies and affinities, 88 agree within 0.02 eV (about 0.2% of an ionisation energy, or 1% of an affinity), and 9 differ by over 0.1 eV. In 8 of those Psi4's total energies are the higher, as they would be if it stopped in a higher state. The median difference is 0.3 meV. ", "ionisation": {"vertical_ionisation_energy": {"eV": {"ωB97M-V": 9.52, "PBE0-D3(BJ)": 9.36, "r²SCAN-D4": 9.21, "B2GP-PLYP-D3(BJ)": 9.57, "CCSD(T)": 9.78}, "agreement": "They agree on its sign, and span 0.57 eV (6% of ωB97M-V's).", "of_which_eV": {"spin–orbit": 0.0}}, "adiabatic_ionisation_energy": {"eV": {"ωB97M-V": 9.15, "PBE0-D3(BJ)": 8.98, "r²SCAN-D4": 8.82, "B2GP-PLYP-D3(BJ)": 9.15, "CCSD(T)": 9.35}, "agreement": "They agree on its sign, and span 0.53 eV (6% of ωB97M-V's).", "of_which_eV": {"zero-point": -0.06, "spin–orbit": 0.0}}, "the_ion's_relaxation_from_the_neutral's_structure_in_ωB97M-V_eV": -0.31, "the_orbital_that_is_emptied_in_ωB97M-V": {"percent_on": {"C 2p": 92, "H 1s": 6}, "rms_radius_Å": 1.6, "without_that_electron_it_is_a": "doublet"}}, "attachment": {"notes": ["At the neutral's structure, 1-C6H12⁻ isn't bound in these calculations, so no vertical affinity is given.", "No form of 1-C6H12⁻ was found that holds its electron and lies less than 1 eV above 1-C6H12, in ωB97X-D3(BJ) and without zero-point energy."]}, "breaking": {"a_threshold_is": "The least energy that an electron has to bring, for two parts at rest in their lowest forms. An ion can appear later than that, since no barrier or rate of breaking is calculated, and attachment happens only at the molecule's resonances, which aren't calculated either. A negative threshold means that the step gives out energy. To break a bond into neutrals or an ion pair, an electron usually has to excite the molecule first, which can take several eV more than the energy given. Only the breaks that are listed were calculated, and another, such as one within a ligand or the loss of H2 or HX, may need less.", "breaks": [{"parts": [{"species": "nPr", "name": "propyl radical", "spins": {"nPr": "doublet", "nPr⁺": "singlet", "nPr⁻": "singlet"}, "in_ωB97M-V_eV": {"adiabatic ionisation energy, to nPr⁺ (rearranged)": 7.09, "adiabatic electron affinity": -0.07}, "notes": ["nPr⁺ has 1 stretched or broken C–H bond (1.97 Å) and 1 new C–H contact at a bonding distance (1.12 Å).", "In the search's def2-SVP, the lowest form with the neutral's bonds is a singlet 0.4 eV higher, which may not be a minimum."]}, {"species": "allyl", "name": "allyl radical", "spins": {"allyl": "doublet", "allyl⁺": "singlet", "allyl⁻": "singlet"}, "in_ωB97M-V_eV": {"adiabatic ionisation energy": 8.01, "adiabatic electron affinity": 0.49}}], "thresholds": [{"bond dissociation energy at 0 K": "1-C6H12 → nPr + allyl", "eV": {"ωB97M-V": 3.12, "PBE0-D3(BJ)": 2.96, "r²SCAN-D4": 2.66, "B2GP-PLYP-D3(BJ)": 3.05, "CCSD(T)": 3.17}, "agreement": "They agree on its sign, and span 0.51 eV (16% of ωB97M-V's).", "of_which_eV": {"zero-point": -0.32, "spin–orbit": 0.0}}, {"dissociative ionisation": "e⁻ + 1-C6H12 → nPr⁺ (rearranged) + allyl + 2 e⁻", "eV": {"ωB97M-V": 10.21, "PBE0-D3(BJ)": 10.16, "r²SCAN-D4": 9.91, "B2GP-PLYP-D3(BJ)": 10.24, "CCSD(T)": 10.45}, "agreement": "They agree on its sign, and span 0.54 eV (5% of ωB97M-V's).", "of_which_eV": {"zero-point": -0.31, "spin–orbit": 0.0}, "dissociation_energy_of_1-C6H12⁺_into_these_in_ωB97M-V_eV": 1.06}, {"dissociative ionisation": "e⁻ + 1-C6H12 → nPr + allyl⁺ + 2 e⁻", "eV": {"ωB97M-V": 11.13, "PBE0-D3(BJ)": 11.15, "r²SCAN-D4": 10.97, "B2GP-PLYP-D3(BJ)": 11.03, "CCSD(T)": 11.26}, "agreement": "They agree on its sign, and span 0.29 eV (3% of ωB97M-V's).", "of_which_eV": {"zero-point": -0.25, "spin–orbit": 0.0}, "dissociation_energy_of_1-C6H12⁺_into_these_in_ωB97M-V_eV": 1.98}, {"dissociative attachment": "e⁻ + 1-C6H12 → nPr⁻ + allyl", "eV": {"ωB97M-V": 3.19, "PBE0-D3(BJ)": 3.15, "r²SCAN-D4": 2.87, "B2GP-PLYP-D3(BJ)": 3.19, "CCSD(T)": 3.19}, "agreement": "They agree on its sign, and span 0.32 eV (10% of ωB97M-V's).", "of_which_eV": {"zero-point": -0.36, "spin–orbit": 0.0}}, {"dissociative attachment": "e⁻ + 1-C6H12 → nPr + allyl⁻", "eV": {"ωB97M-V": 2.64, "PBE0-D3(BJ)": 2.56, "r²SCAN-D4": 2.33, "B2GP-PLYP-D3(BJ)": 2.59, "CCSD(T)": 2.69}, "agreement": "They agree on its sign, and span 0.36 eV (14% of ωB97M-V's).", "of_which_eV": {"zero-point": -0.39, "spin–orbit": 0.0}}, {"ion pair": "e⁻ + 1-C6H12 → nPr⁺ (rearranged) + allyl⁻ + e⁻", "eV": {"ωB97M-V": 9.72, "PBE0-D3(BJ)": 9.76, "r²SCAN-D4": 9.57, "B2GP-PLYP-D3(BJ)": 9.78, "CCSD(T)": 9.97}, "agreement": "They agree on its sign, and span 0.40 eV (4% of ωB97M-V's).", "of_which_eV": {"zero-point": -0.39, "spin–orbit": 0.0}}]}, {"parts": [{"species": "CH3CH2CH2CHCHCH2", "spins": {"CH3CH2CH2CHCHCH2": "doublet", "CH3CH2CH2CHCHCH2⁺": "singlet", "CH3CH2CH2CHCHCH2⁻": "singlet"}, "in_ωB97M-V_eV": {"adiabatic ionisation energy": 7.19, "adiabatic electron affinity": 0.52}}, {"species": "H", "name": "hydrogen atom", "spins": {"H": "doublet", "H⁺": "singlet", "H⁻": "singlet"}, "in_ωB97M-V_eV": {"adiabatic ionisation energy": 13.45, "adiabatic electron affinity": 0.76}}], "thresholds": [{"bond dissociation energy at 0 K": "1-C6H12 → CH3CH2CH2CHCHCH2 + H", "eV": {"ωB97M-V": 3.56, "PBE0-D3(BJ)": 3.37, "r²SCAN-D4": 3.26, "B2GP-PLYP-D3(BJ)": 3.51, "CCSD(T)": 3.61}, "agreement": "They agree on its sign, and span 0.35 eV (10% of ωB97M-V's).", "of_which_eV": {"zero-point": -0.38, "spin–orbit": 0.0}}, {"dissociative ionisation": "e⁻ + 1-C6H12 → CH3CH2CH2CHCHCH2⁺ + H + 2 e⁻", "eV": {"ωB97M-V": 10.75, "PBE0-D3(BJ)": 10.66, "r²SCAN-D4": 10.63, "B2GP-PLYP-D3(BJ)": 10.67, "CCSD(T)": 10.92}, "agreement": "They agree on its sign, and span 0.29 eV (3% of ωB97M-V's).", "of_which_eV": {"zero-point": -0.34, "spin–orbit": 0.0}, "dissociation_energy_of_1-C6H12⁺_into_these_in_ωB97M-V_eV": 1.6}, {"dissociative ionisation": "e⁻ + 1-C6H12 → CH3CH2CH2CHCHCH2 + H⁺ + 2 e⁻", "eV": {"ωB97M-V": 17.02, "PBE0-D3(BJ)": 17.0, "r²SCAN-D4": 16.87, "B2GP-PLYP-D3(BJ)": 17.09, "CCSD(T)": 17.21}, "agreement": "They agree on its sign, and span 0.34 eV (2% of ωB97M-V's).", "of_which_eV": {"zero-point": -0.38, "spin–orbit": 0.0}, "dissociation_energy_of_1-C6H12⁺_into_these_in_ωB97M-V_eV": 7.86}, {"dissociative attachment": "e⁻ + 1-C6H12 → CH3CH2CH2CHCHCH2⁻ + H", "eV": {"ωB97M-V": 3.04, "PBE0-D3(BJ)": 2.94, "r²SCAN-D4": 2.88, "B2GP-PLYP-D3(BJ)": 2.99, "CCSD(T)": 3.07}, "agreement": "They agree on its sign, and span 0.19 eV (6% of ωB97M-V's).", "of_which_eV": {"zero-point": -0.45, "spin–orbit": 0.0}}, {"dissociative attachment": "e⁻ + 1-C6H12 → CH3CH2CH2CHCHCH2 + H⁻", "eV": {"ωB97M-V": 2.8, "PBE0-D3(BJ)": 2.78, "r²SCAN-D4": 2.58, "B2GP-PLYP-D3(BJ)": 3.01, "CCSD(T)": 2.89}, "agreement": "They agree on its sign, and span 0.43 eV (15% of ωB97M-V's).", "of_which_eV": {"zero-point": -0.38, "spin–orbit": 0.0}}, {"ion pair": "e⁻ + 1-C6H12 → CH3CH2CH2CHCHCH2⁺ + H⁻ + e⁻", "eV": {"ωB97M-V": 9.99, "PBE0-D3(BJ)": 10.08, "r²SCAN-D4": 9.95, "B2GP-PLYP-D3(BJ)": 10.16, "CCSD(T)": 10.2}, "agreement": "They agree on its sign, and span 0.25 eV (3% of ωB97M-V's).", "of_which_eV": {"zero-point": -0.34, "spin–orbit": 0.0}}]}, {"parts": [{"species": "CH2CHCH2CH2", "spins": {"CH2CHCH2CH2": "doublet", "CH2CHCH2CH2⁺": "singlet", "CH2CHCH2CH2⁻": "singlet"}, "in_ωB97M-V_eV": {"adiabatic ionisation energy, to CH2CHCH2CH2⁺ (rearranged)": 6.56, "adiabatic electron affinity": 0.13}, "notes": ["CH2CHCH2CH2⁺ has 1 stretched or broken C–H bond (2.08 Å) and 1 new C–H contact at a bonding distance (1.10 Å).", "In the search's def2-SVP, the lowest form with the neutral's bonds is a triplet 3.0 eV higher, which may not be a minimum."]}, {"species": "C2H5", "name": "ethyl radical", "spins": {"C2H5": "doublet", "C2H5⁺": "singlet", "C2H5⁻": "singlet"}, "in_ωB97M-V_eV": {"adiabatic ionisation energy": 7.99, "adiabatic electron affinity": -0.24}}], "thresholds": [{"bond dissociation energy at 0 K": "1-C6H12 → CH2CHCH2CH2 + C2H5", "eV": {"ωB97M-V": 3.72, "PBE0-D3(BJ)": 3.58, "r²SCAN-D4": 3.32, "B2GP-PLYP-D3(BJ)": 3.62, "CCSD(T)": 3.75}, "agreement": "They agree on its sign, and span 0.43 eV (12% of ωB97M-V's).", "of_which_eV": {"zero-point": -0.36, "spin–orbit": 0.0}}, {"dissociative ionisation": "e⁻ + 1-C6H12 → CH2CHCH2CH2⁺ (rearranged) + C2H5 + 2 e⁻", "eV": {"ωB97M-V": 10.28, "PBE0-D3(BJ)": 10.23, "r²SCAN-D4": 10.0, "B2GP-PLYP-D3(BJ)": 10.19, "CCSD(T)": 10.47}, "agreement": "They agree on its sign, and span 0.47 eV (5% of ωB97M-V's).", "of_which_eV": {"zero-point": -0.28, "spin–orbit": 0.0}, "dissociation_energy_of_1-C6H12⁺_into_these_in_ωB97M-V_eV": 1.13}, {"dissociative ionisation": "e⁻ + 1-C6H12 → CH2CHCH2CH2 + C2H5⁺ + 2 e⁻", "eV": {"ωB97M-V": 11.72, "PBE0-D3(BJ)": 11.75, "r²SCAN-D4": 11.6, "B2GP-PLYP-D3(BJ)": 11.71, "CCSD(T)": 11.84}, "agreement": "They agree on its sign, and span 0.24 eV (2% of ωB97M-V's).", "of_which_eV": {"zero-point": -0.32, "spin–orbit": 0.0}, "dissociation_energy_of_1-C6H12⁺_into_these_in_ωB97M-V_eV": 2.56}, {"dissociative attachment": "e⁻ + 1-C6H12 → CH2CHCH2CH2⁻ + C2H5", "eV": {"ωB97M-V": 3.59, "PBE0-D3(BJ)": 3.58, "r²SCAN-D4": 3.34, "B2GP-PLYP-D3(BJ)": 3.58, "CCSD(T)": 3.61}, "agreement": "They agree on its sign, and span 0.27 eV (8% of ωB97M-V's).", "of_which_eV": {"zero-point": -0.4, "spin–orbit": 0.0}}, {"dissociative attachment": "e⁻ + 1-C6H12 → CH2CHCH2CH2 + C2H5⁻", "eV": {"ωB97M-V": 3.97, "PBE0-D3(BJ)": 3.97, "r²SCAN-D4": 3.76, "B2GP-PLYP-D3(BJ)": 3.96, "CCSD(T)": 3.97}, "agreement": "They agree on its sign, and span 0.21 eV (5% of ωB97M-V's).", "of_which_eV": {"zero-point": -0.4, "spin–orbit": 0.0}}, {"ion pair": "e⁻ + 1-C6H12 → CH2CHCH2CH2⁺ (rearranged) + C2H5⁻ + e⁻", "eV": {"ωB97M-V": 10.53, "PBE0-D3(BJ)": 10.62, "r²SCAN-D4": 10.44, "B2GP-PLYP-D3(BJ)": 10.53, "CCSD(T)": 10.7}, "agreement": "They agree on its sign, and span 0.26 eV (2% of ωB97M-V's).", "of_which_eV": {"zero-point": -0.32, "spin–orbit": 0.0}}]}, {"parts": [{"species": "CH3CH2CHCH2CHCH2", "spins": {"CH3CH2CHCH2CHCH2": "doublet", "CH3CH2CHCH2CHCH2⁺": "singlet", "CH3CH2CHCH2CHCH2⁻": "singlet"}, "in_ωB97M-V_eV": {"adiabatic ionisation energy": 6.62, "adiabatic electron affinity": 0.16}}, {"species": "H", "name": "hydrogen atom", "spins": {"H": "doublet", "H⁺": "singlet", "H⁻": "singlet"}, "in_ωB97M-V_eV": {"adiabatic ionisation energy": 13.45, "adiabatic electron affinity": 0.76}}], "thresholds": [{"bond dissociation energy at 0 K": "1-C6H12 → CH3CH2CHCH2CHCH2 + H", "eV": {"ωB97M-V": 4.2, "PBE0-D3(BJ)": 4.04, "r²SCAN-D4": 3.96, "B2GP-PLYP-D3(BJ)": 4.12, "CCSD(T)": 4.22}, "agreement": "They agree on its sign, and span 0.26 eV (6% of ωB97M-V's).", "of_which_eV": {"zero-point": -0.4, "spin–orbit": 0.0}}, {"dissociative ionisation": "e⁻ + 1-C6H12 → CH3CH2CHCH2CHCH2⁺ + H + 2 e⁻", "eV": {"ωB97M-V": 10.82, "PBE0-D3(BJ)": 10.7, "r²SCAN-D4": 10.7, "B2GP-PLYP-D3(BJ)": 10.78, "CCSD(T)": 10.96}, "agreement": "They agree on its sign, and span 0.26 eV (2% of ωB97M-V's).", "of_which_eV": {"zero-point": -0.31, "spin–orbit": 0.0}, "dissociation_energy_of_1-C6H12⁺_into_these_in_ωB97M-V_eV": 1.67}, {"dissociative ionisation": "e⁻ + 1-C6H12 → CH3CH2CHCH2CHCH2 + H⁺ + 2 e⁻", "eV": {"ωB97M-V": 17.65, "PBE0-D3(BJ)": 17.67, "r²SCAN-D4": 17.57, "B2GP-PLYP-D3(BJ)": 17.7, "CCSD(T)": 17.82}, "agreement": "They agree on its sign, and span 0.25 eV (1% of ωB97M-V's).", "of_which_eV": {"zero-point": -0.4, "spin–orbit": 0.0}, "dissociation_energy_of_1-C6H12⁺_into_these_in_ωB97M-V_eV": 8.5}, {"dissociative attachment": "e⁻ + 1-C6H12 → CH3CH2CHCH2CHCH2⁻ + H", "eV": {"ωB97M-V": 4.05, "PBE0-D3(BJ)": 3.99, "r²SCAN-D4": 3.92, "B2GP-PLYP-D3(BJ)": 4.02, "CCSD(T)": 4.03}, "agreement": "They agree on its sign, and span 0.13 eV (3% of ωB97M-V's).", "of_which_eV": {"zero-point": -0.47, "spin–orbit": 0.0}}, {"dissociative attachment": "e⁻ + 1-C6H12 → CH3CH2CHCH2CHCH2 + H⁻", "eV": {"ωB97M-V": 3.44, "PBE0-D3(BJ)": 3.45, "r²SCAN-D4": 3.29, "B2GP-PLYP-D3(BJ)": 3.62, "CCSD(T)": 3.5}, "agreement": "They agree on its sign, and span 0.33 eV (10% of ωB97M-V's).", "of_which_eV": {"zero-point": -0.4, "spin–orbit": 0.0}}, {"ion pair": "e⁻ + 1-C6H12 → CH3CH2CHCH2CHCH2⁺ + H⁻ + e⁻", "eV": {"ωB97M-V": 10.06, "PBE0-D3(BJ)": 10.12, "r²SCAN-D4": 10.02, "B2GP-PLYP-D3(BJ)": 10.27, "CCSD(T)": 10.23}, "agreement": "They agree on its sign, and span 0.25 eV (2% of ωB97M-V's).", "of_which_eV": {"zero-point": -0.31, "spin–orbit": 0.0}}]}, {"parts": [{"species": "CH2CHCH2CH2CH2", "spins": {"CH2CHCH2CH2CH2": "doublet", "CH2CHCH2CH2CH2⁺": "singlet", "CH2CHCH2CH2CH2⁻": "singlet"}, "in_ωB97M-V_eV": {"adiabatic ionisation energy, to CH2CHCH2CH2CH2⁺ (rearranged)": 6.7, "adiabatic electron affinity": 0.1}, "notes": ["CH2CHCH2CH2CH2⁺ has 1 stretched or broken C–H bond (2.17 Å) and 1 new C–H contact at a bonding distance (1.10 Å).", "In the search's def2-SVP, the lowest form with the neutral's bonds is a singlet 0.8 eV higher, which may not be a minimum."]}, {"species": "CH3", "name": "methyl radical", "spins": {"CH3": "doublet", "CH3⁺": "singlet", "CH3⁻": "singlet"}, "in_ωB97M-V_eV": {"adiabatic ionisation energy": 9.74, "adiabatic electron affinity": 0.05}}], "thresholds": [{"bond dissociation energy at 0 K": "1-C6H12 → CH2CHCH2CH2CH2 + CH3", "eV": {"ωB97M-V": 3.79, "PBE0-D3(BJ)": 3.67, "r²SCAN-D4": 3.39, "B2GP-PLYP-D3(BJ)": 3.67, "CCSD(T)": 3.77}, "agreement": "They agree on its sign, and span 0.40 eV (11% of ωB97M-V's).", "of_which_eV": {"zero-point": -0.38, "spin–orbit": 0.0}}, {"dissociative ionisation": "e⁻ + 1-C6H12 → CH2CHCH2CH2CH2⁺ (rearranged) + CH3 + 2 e⁻", "eV": {"ωB97M-V": 10.49, "PBE0-D3(BJ)": 10.42, "r²SCAN-D4": 10.2, "B2GP-PLYP-D3(BJ)": 10.42, "CCSD(T)": 10.6}, "agreement": "They agree on its sign, and span 0.40 eV (4% of ωB97M-V's).", "of_which_eV": {"zero-point": -0.29, "spin–orbit": 0.0}, "dissociation_energy_of_1-C6H12⁺_into_these_in_ωB97M-V_eV": 1.33}, {"dissociative ionisation": "e⁻ + 1-C6H12 → CH2CHCH2CH2CH2 + CH3⁺ + 2 e⁻", "eV": {"ωB97M-V": 13.52, "PBE0-D3(BJ)": 13.66, "r²SCAN-D4": 13.54, "B2GP-PLYP-D3(BJ)": 13.45, "CCSD(T)": 13.57}, "agreement": "They agree on its sign, and span 0.21 eV (2% of ωB97M-V's).", "of_which_eV": {"zero-point": -0.34, "spin–orbit": 0.0}, "dissociation_energy_of_1-C6H12⁺_into_these_in_ωB97M-V_eV": 4.37}, {"dissociative attachment": "e⁻ + 1-C6H12 → CH2CHCH2CH2CH2⁻ + CH3", "eV": {"ωB97M-V": 3.68, "PBE0-D3(BJ)": 3.7, "r²SCAN-D4": 3.44, "B2GP-PLYP-D3(BJ)": 3.65, "CCSD(T)": 3.64}, "agreement": "They agree on its sign, and span 0.26 eV (7% of ωB97M-V's).", "of_which_eV": {"zero-point": -0.42, "spin–orbit": 0.0}}, {"dissociative attachment": "e⁻ + 1-C6H12 → CH2CHCH2CH2CH2 + CH3⁻", "eV": {"ωB97M-V": 3.73, "PBE0-D3(BJ)": 3.75, "r²SCAN-D4": 3.52, "B2GP-PLYP-D3(BJ)": 3.72, "CCSD(T)": 3.71}, "agreement": "They agree on its sign, and span 0.23 eV (6% of ωB97M-V's).", "of_which_eV": {"zero-point": -0.41, "spin–orbit": 0.0}}, {"ion pair": "e⁻ + 1-C6H12 → CH2CHCH2CH2CH2⁺ (rearranged) + CH3⁻ + e⁻", "eV": {"ωB97M-V": 10.43, "PBE0-D3(BJ)": 10.49, "r²SCAN-D4": 10.33, "B2GP-PLYP-D3(BJ)": 10.47, "CCSD(T)": 10.54}, "agreement": "They agree on its sign, and span 0.21 eV (2% of ωB97M-V's).", "of_which_eV": {"zero-point": -0.32, "spin–orbit": 0.0}}]}], "notes": ["In ωB97M-V the lowest dissociative ionisation here is e⁻ + 1-C6H12 → nPr⁺ (rearranged) + allyl + 2 e⁻, at 10.21 eV. Another is lower in B2GP-PLYP-D3(BJ).", "Of the thresholds given, the lowest whose ion keeps its own bonds is e⁻ + 1-C6H12 → CH3CH2CH2CHCHCH2⁺ + H + 2 e⁻, at 10.75 eV.", "In ωB97M-V the lowest dissociative attachment here is e⁻ + 1-C6H12 → nPr + allyl⁻, at 2.64 eV. It's the lowest in the other methods too."]}, "structures": [{"species": "1-C6H12", "spin": "singlet", "starts_relaxed": {"by the learned potential": 32, "by DFT": 3}, "in_ωB97X-D3(BJ)": {"parts": [{"part": "CH2", "count": 1, "distances_Å": {"C–H": [1.094, 1.096]}, "Hirshfeld_charge_e": -0.02}, {"part": "CH", "count": 1, "distances_Å": {"C–C": [1.334, 1.505], "C–H": 1.099}, "Hirshfeld_charge_e": 0.0}, {"part": "CH2", "count": 1, "distances_Å": {"C–H": [1.104, 1.105]}, "Hirshfeld_charge_e": 0.02}, {"part": "CH2", "count": 2, "distances_Å": {"C–C": 1.535, "C–H": [1.104, 1.106]}, "Hirshfeld_charge_e": 0.01}, {"part": "CH3", "count": 1, "distances_Å": {"C–C": 1.527, "C–H": [1.102, 1.103, 1.103]}, "Hirshfeld_charge_e": 0.0}], "zero_point_energy_eV": 4.539, "atoms_Å": "C 0.000 0.000 0.000; C 0.964 0.616 -0.686; C 1.653 0.067 -1.907; C 3.170 -0.083 -1.725; C 3.562 -1.110 -0.663; C 5.074 -1.250 -0.496; H -0.456 0.456 0.884; H -0.372 -0.987 -0.300; H 1.311 1.602 -0.346; H 1.210 -0.907 -2.175; H 1.462 0.746 -2.758; H 3.605 0.899 -1.462; H 3.623 -0.366 -2.692; H 3.123 -2.089 -0.931; H 3.103 -0.831 0.301; H 5.552 -1.562 -1.440; H 5.530 -0.293 -0.195; H 5.329 -1.998 0.271"}}, {"species": "1-C6H12⁺", "spin": "doublet", "⟨S²⟩_in_ωB97M-V": 0.76, "starts_relaxed": {"by the learned potential": 60, "by DFT": 3}, "in_ωB97X-D3(BJ)": {"parts": [{"part": "CH2", "count": 1, "distances_Å": {"C–H": [1.096, 1.097]}, "Hirshfeld_charge_e": 0.36, "Hirshfeld_spin": 0.54}, {"part": "CH", "count": 1, "distances_Å": {"C–C": [1.405, 1.446], "C–H": 1.099}, "Hirshfeld_charge_e": 0.25, "Hirshfeld_spin": 0.23}, {"part": "CH2", "count": 1, "distances_Å": {"C–H": [1.099, 1.099]}, "Hirshfeld_charge_e": 0.15, "Hirshfeld_spin": 0.08}, {"part": "CH2", "count": 1, "distances_Å": {"C–C": 1.607, "C–H": [1.101, 1.101]}, "Hirshfeld_charge_e": 0.11, "Hirshfeld_spin": 0.1}, {"part": "CH2", "count": 1, "distances_Å": {"C–C": 1.537, "C–H": [1.102, 1.102]}, "Hirshfeld_charge_e": 0.06, "Hirshfeld_spin": 0.03}, {"part": "CH3", "count": 1, "distances_Å": {"C–C": 1.529, "C–H": [1.101, 1.101, 1.101]}, "Hirshfeld_charge_e": 0.08, "Hirshfeld_spin": 0.02}], "zero_point_energy_eV": 4.483, "atoms_Å": "C 0.000 0.000 0.000; C -0.821 -1.089 0.338; C -1.878 -1.011 1.322; C -3.154 -0.655 0.411; C -4.389 -0.575 1.323; C -5.630 -0.230 0.500; H -0.199 1.001 0.403; H 0.870 -0.133 -0.653; H -0.696 -2.025 -0.224; H -2.087 -1.976 1.804; H -1.748 -0.206 2.058; H -3.284 -1.434 -0.357; H -2.990 0.305 -0.101; H -4.220 0.187 2.101; H -4.523 -1.540 1.837; H -6.510 -0.178 1.160; H -5.832 -0.993 -0.267; H -5.527 0.746 0.000"}}], "run_times": ["search over shapes, conformers and spins, with the learned potential OrbMol-v2, 5 runs (11 to 18 atoms): 30 to 57 s each on 4 vCPUs (AMD EPYC).", "ωB97X-D3(BJ) relaxations of a neutral species, with its vibrations, and its single points in four functionals and with spin–orbit coupling, and its ions at that structure, its Hartree–Fock orbitals and its dipole in small fields, in PySCF, 3 runs (17 to 18 atoms): 342 to 689 s each on 8 vCPUs (AMD EPYC).", "CCSD(T) in a quadruple-zeta basis, in PySCF, 14 runs (17 to 18 atoms): 143 to 2,062 s each on 16 vCPUs (AMD EPYC).", "search over the ions' shapes, conformers and spins, with the learned potential OrbMol-v2, 9 runs (4 to 18 atoms): 24 to 264 s each on 4 vCPUs (AMD EPYC).", "ωB97X-D3(BJ) relaxations of a cation, with its vibrations, and its single points in four functionals and with spin–orbit coupling, in PySCF, 3 runs (17 to 18 atoms): 260 to 397 s each on 8 vCPUs (AMD EPYC, Intel Xeon).", "ωB97X-D3(BJ) relaxations of an anion, in PySCF (18 atoms): 115 s on 8 vCPUs (AMD EPYC).", "ωB97X-D3(BJ) relaxations of a neutral species, with its vibrations, and its single points in four functionals and with spin–orbit coupling, and its ions at that structure, its Hartree–Fock orbitals and its dipole in small fields, in PySCF, 7 runs (1 to 14 atoms): 6 to 569 s each on 4 vCPUs (AMD EPYC).", "CCSD(T) in a quadruple-zeta basis, in PySCF, 15 runs (1 to 10 atoms): 4 to 177 s each on 4 vCPUs (AMD EPYC, Intel Xeon).", "ωB97X-D3(BJ) relaxations of a cation, with its vibrations, and its single points in four functionals and with spin–orbit coupling, in PySCF, 7 runs (1 to 14 atoms): 4 to 368 s each on 4 vCPUs (AMD EPYC).", "ωB97X-D3(BJ) relaxations of an anion, with its vibrations, and its single points in four functionals and with spin–orbit coupling, in PySCF, 7 runs (1 to 14 atoms): 4 to 549 s each on 4 vCPUs (AMD EPYC, Intel Xeon).", "ωB97X-D3(BJ) relaxations of an anion, with its vibrations, and its single points in four functionals and with spin–orbit coupling, in PySCF, 2 runs (17 atoms): 325 to 519 s each on 8 vCPUs (AMD EPYC).", "CCSD(T) in a quadruple-zeta basis, in PySCF, 8 runs (11 to 14 atoms): 44 to 501 s each on 8 vCPUs (AMD EPYC)."]}